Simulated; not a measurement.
{"formula": "AgCdInSe3", "space_group": "Cm", "property": "Seebeck coefficient against doping and temperature", "of": {"carriers": "holes"}, "method": {"name": "Boltzmann equation at a constant relaxation time, on r²SCAN's bands with spin–orbit coupling and without rVV10", "program": "The DFT code and BoltzTraP2 26.3.1", "known_error": "In our tests on 18 doped crystals with gaps under 1 eV in r²SCAN, it missed 76 measured coefficients by 24 μV/K in the median, and nine in ten by under 100."}, "notes": ["BoltzTraP2 interpolated the bands from 449 k-points that symmetry leaves distinct, and misses further points near the edges by about 1 meV.", "The undoped values hang on the gap, and the coefficient above all on the assumption that electrons and holes have the same relaxation time. At 300 K they hold only for a perfect crystal, since a real one's defects can outnumber so few carriers.", "Each mass is that of one parabolic band with as many holes and the same conductivity or Seebeck coefficient. Those are of the holes alone, and count the undoped crystal's own among them.", "While one sign of carrier conducts, the coefficient depends on how the relaxation time changes with energy, and not on its length. The second set of values has scattering in proportion to the density of states, which in doped crystals missed measurements by more, nearly always falling short, and sometimes had the wrong sign.", "The highest power factor is sought among the dopings of 10¹⁷ to 10²¹ per cm³ that give the coefficient the carriers' own sign, and leave the Fermi level within 0.5 eV of the gap.", "Doping only moves the Fermi level in the static crystal's bands, which is crude at 10²¹ per cm³. Phonon drag and polarons are left out, and whether the crystal can be so doped or so heated isn't calculated.", "The remaining notes are on the crystal's structure and ground state.", "r²SCAN+rVV10 puts Cu's and Ag's filled d levels too high, so such a compound's gap is typically 0.6 to 1.1 eV too narrow, and can close."], "caution": "Some of these results are doubtful; see the notes after them.", "structure": {"cell": {"a": 14.222, "b": 4.262, "c": 6.125, "beta": 115.62}, "sites": [["Ag", "2a", 0, 0, 0], ["Cd", "2a", 0.3344, 0, 0.3319], ["In", "2a", 0.6626, 0, 0.6458], ["Se", "2a", 0.1652, 0, 0.9042], ["Se", "2a", 0.4988, 0, 0.2459], ["Se", "2a", 0.831, 0, 0.5826]], "relaxed_in": "r²SCAN+rVV10", "starting_structure": "a calculated one, made by putting other elements into a structure from the Materials Project or the Crystallography Open Database and relaxing it with the learned potential PET-OMat"}, "values": {"net_doping_per_cm3": [1e+18, 1e+19, 1e+20, 1e+21], "seebeck_coefficient_microvolt_per_K": {"300 K": [473, 351, 160, 27], "600 K": [-73, 256, 221, 57], "900 K": [-76, 23, 239, 87]}, "seebeck_coefficient_with_scattering_by_density_of_states_microvolt_per_K": {"300 K": [-372, 230, 140, 5], "600 K": [-152, -229, 60, 23], "900 K": [-102, -133, -150, 38]}, "seebeck_coefficient_by_axis_microvolt_per_K": {"best conducting": {"300 K": [508, 350, 158, 28], "600 K": [44, 330, 221, 59], "900 K": [20, 151, 251, 86]}, "second": {"300 K": [402, 358, 166, 21], "600 K": [-153, 138, 220, 43], "900 K": [-137, -89, 208, 71]}, "third": {"300 K": [-346, 348, 200, 41], "600 K": [-228, -277, 181, 138], "900 K": [-185, -212, -46, 244]}}, "conductivity_over_relaxation_time_1e18_per_ohm_m_s": {"300 K": [0.054, 0.5, 4.7, 31], "600 K": [0.52, 0.56, 4.1, 29], "900 K": [1.6, 1.3, 3.7, 27]}, "conductivity_over_relaxation_time_by_axis_1e18_per_ohm_m_s": {"best conducting": {"300 K": [0.14, 1.3, 12, 78], "600 K": [0.77, 1.3, 10, 74], "900 K": [2.2, 2.3, 9.3, 69]}, "second": {"300 K": [0.023, 0.2, 1.9, 13], "600 K": [0.42, 0.29, 1.7, 12], "900 K": [1.4, 0.99, 1.6, 11]}, "third": {"300 K": [0.0038, 0.0068, 0.072, 0.77], "600 K": [0.36, 0.11, 0.089, 0.89], "900 K": [1.2, 0.76, 0.22, 1.3]}}, "undoped_seebeck_coefficient_microvolt_per_K": {"300 K": -210, "600 K": -109, "900 K": -84}, "undoped_seebeck_coefficient_with_scattering_by_density_of_states_microvolt_per_K": {"300 K": -278, "600 K": -136, "900 K": -99}, "undoped_seebeck_coefficient_by_axis_microvolt_per_K": {"best conducting": {"300 K": -102, "600 K": -18, "900 K": 6}, "second": {"300 K": -283, "600 K": -166, "900 K": -139}, "third": {"300 K": -346, "600 K": -213, "900 K": -181}}, "undoped_conductivity_over_relaxation_time_1e18_per_ohm_m_s": {"300 K": 0.041, "600 K": 0.59, "900 K": 1.6}, "undoped_conductivity_over_relaxation_time_by_axis_1e18_per_ohm_m_s": {"best conducting": {"300 K": 0.059, "600 K": 0.82, "900 K": 2.2}, "second": {"300 K": 0.033, "600 K": 0.5, "900 K": 1.4}, "third": {"300 K": 0.03, "600 K": 0.45, "900 K": 1.3}}, "undoped_carriers_of_each_sign_per_cm3": {"300 K": 9.4e+16, "600 K": 1.8e+18, "900 K": 6.5e+18}, "fermi_level_below_the_valence_band_top_eV": {"300 K": [-0.1, -0.04, 0.03, 0.23], "600 K": [-0.22, -0.14, -0.01, 0.22], "900 K": [-0.28, -0.23, -0.07, 0.2]}, "conductivity_mass_in_electron_masses": {"300 K": [0.56, 0.57, 0.6, 0.92], "600 K": [0.66, 0.67, 0.69, 0.97], "900 K": [0.77, 0.77, 0.79, 1.0]}, "seebeck_mass_in_electron_masses": {"300 K": [1.5, 1.5, 1.4, 0.9], "600 K": [1.3, 1.3, 1.3, 0.97], "900 K": [1.2, 1.2, 1.2, 1.0]}, "highest_power_factor_over_relaxation_time_1e10_W_per_m_K2_s": {"300 K": 12, "600 K": 21, "900 K": 29}, "doping_at_that_power_factor_per_cm3": {"300 K": 9e+19, "600 K": 2e+20, "900 K": 3e+20}, "seebeck_coefficient_at_that_power_factor_microvolt_per_K": {"300 K": 169, "600 K": 172, "900 K": 166}, "gap_of_these_bands_eV": 0.2}, "ground_state": {"method": "r²SCAN+rVV10", "program": "dft", "energy_above_hull_meV_per_atom": 14, "magnetic_order": "none"}, "notes_on_the_results": {"notes": ["The undoped crystal's own electrons and holes change the coefficient by 10 μV/K or more up to 10¹⁸ per cm³ at 300 K, up to 10¹⁹ at 600 K and up to 10²⁰ at 900 K, and the second set's often at heavier doping and lower temperature too. Those values, of which some even have their sign reversed, hang on the gap, and on giving electrons and holes the same relaxation time. r²SCAN usually makes a gap too narrow. HSE06 gives these bands a gap of 0.71 eV.", "The bands have a gap of 0.20 eV, against a gap of 0.22 eV without spin–orbit coupling.", "Within 0.3 eV of their top, the valence bands have maxima at Γ (one valley).", "The values without an axis are for grains of all orientations side by side. In so low a symmetry the axes are the conductivity's principal ones, which are found anew at each doping and temperature. It can conduct under 5% as well along the third as it does at best, so the coefficient there is of little use, and a few carriers of the other sign can set it."]}, "run_times": {"this_property": ["r²SCAN single point, 2 runs (6 atoms): 9 s (60 k-points) and 12 s (243 k-points) on 4 vCPUs.", "r²SCAN single point with band energies, 3 runs (6 atoms, 135 k-points): from 10 s (bands at 5 k-points) to 32 s (bands at 205 k-points) on 4 vCPUs, summing to 61 s.", "r²SCAN+SOC single point with band energies, 2 runs (6 atoms, 120 k-points): 3 s (bands at 70 k-points) and 4 s (bands at 225 k-points) on one H100 GPU.", "r²SCAN+SOC single point with band energies, 2 runs (6 atoms, 120 k-points): 19 s (bands at 37 k-points) and 44 s (bands at 145 k-points) on 16 vCPUs (AMD EPYC).", "BoltzTraP2, band interpolation and Boltzmann transport (6 atoms, 8 bands, 449 irreducible k-points): 34 s on 4 vCPUs (Intel Xeon).", "BoltzTraP2, band interpolation and search for valleys (6 atoms, 8 bands, 449 irreducible k-points): 33 s on 4 vCPUs (Intel Xeon).", "Together these used 27 vCPU-minutes and 8 s of an H100."]}}